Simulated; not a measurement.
{"formula": "LaSc5In3", "space_group": "P-62m", "property": "orbital make-up of the electronic states", "method": {"name": "r²SCAN, with Löwdin's projections of the states", "program": "our DFT code", "known_error": "In our tests on 61 crystals, our DFT code and VASP agreed within 0.05 eV on a centre and 1 point on a share nine times in ten, but another choice of orbitals often changes a share by 10 to 60% of itself, and typically moves a centre by 0.1 eV, or by 0.3 for an early metal's d and 0.7 for a metal's p."}, "notes": ["Our DFT code projects the states on free atoms' orbitals, made orthogonal by Löwdin's method, and our own script averages over energy, so counts and shares are approximate.", "A shell's centre is the mean energy of the middle 80% of its filled states, over all its element's atoms, and its marks are the means around their 10% and 90% points. Its count includes its share of the bonds, so a formally empty shell has one too.", "Energies are from the Fermi level, and states are counted down to −12 eV, or −17 for La 5d, Sc 3d, In 5s and In 5p. A shell may have gaps between its marks, so its centre is a mean and needn't be a level. Weight in a distant band can pull a mark far out, and the centre too.", "Densities of states are of both spins, and are converged to about 5%, except beside narrow peaks and in dips. Those at the Fermi level are averaged over about 0.1 eV, so beside a steep edge they take in its tail.", "The rest of the states lies in shells that aren't named, such as most elements' outer s, or in no orbital, as between the atoms. Most metals' empty p shells aren't projected on, so their neighbours' counts and shares take in part of that weight.", "The d shells of La and Sc are wide enough to take in part of the neighbours' states, so their weight in the filled states and at the Fermi level can be too high.", "The f shell of La is empty in the free atom, so its count is mixed in from other states, and its weight in the filled states and at the Fermi level depends much on the projection.", "These states are calculated without spin–orbit coupling, which would split In 5p."], "caution": "The crystal's structure or ground state is in some doubt; see the notes after the results.", "structure": {"cell": {"a": 8.917, "c": 6.407}, "sites": [["La", "2e", 0, 0, 0.2262], ["Sc", "3f", 0.3362, 0, 0], ["Sc", "3g", 0.6716, 0, 0.5], ["Sc", "4h", "1/3", "2/3", 0.255], ["In", "3f", 0.6557, 0, 0], ["In", "3g", 0.3463, 0, 0.5]], "relaxed_in": "r²SCAN", "starting_structure": "a calculated one from the Alexandria database"}, "values": {"filled_shells": {"La 5d": {"electrons_per_atom": 2.7, "centre_eV": -1.42, "lower_mark_eV": -4.9, "upper_mark_eV": -0.3}, "La 4f": {"electrons_per_atom": 0.1, "centre_eV": -0.86, "lower_mark_eV": -2.8, "upper_mark_eV": -0.2}, "Sc 3d": {"electrons_per_atom": 1.7, "centre_eV": -1.21, "lower_mark_eV": -4.0, "upper_mark_eV": -0.2}, "In 5s": {"electrons_per_atom": 1.2, "centre_eV": -5.76, "lower_mark_eV": -6.7, "upper_mark_eV": -3.8}, "In 5p": {"electrons_per_atom": 2.8, "centre_eV": -1.77, "lower_mark_eV": -3.7, "upper_mark_eV": -0.6}}, "states_at_the_fermi_level_per_eV_per_atom": 0.74, "mean_states_per_eV_per_atom_in_ranges_from_the_fermi_level": {"−1.5 to 0 eV": 0.91, "−0.3 to 0 eV": 0.69, "0 to 0.3 eV": 0.91, "0 to 1.5 eV": 1.04}, "shares_at_the_fermi_level_percent": {"Sc 3d": 74, "La 5d": 11, "In 5p": 8, "La 4f": 1, "the rest": 5}, "states_at_the_fermi_level_per_eV_per_atom_of_its_element": {"La 5d": 0.71, "La 4f": 0.076, "Sc 3d": 0.99, "In 5s": 0.007, "In 5p": 0.19}}, "ground_state": {"method": "r²SCAN", "program": "our DFT code", "energy_above_hull_meV_per_atom": 50, "magnetic_order": "antiferromagnetic", "kind_of_order_is_decided_in_this_method": false}, "notes_on_the_results": {"notes": ["Within 1.5 eV of the Fermi level the density of states, per eV and atom and averaged over about 0.1 eV, is highest (1.45) at +0.50 eV. It stays above half of that from −0.03 to +0.83 eV. Within 1.5 eV of the Fermi level it is lowest (0.49) at +0.95 eV.", "The remaining notes are on the crystal's structure and ground state.", "The crystal's relaxation began in space group P6_3/mcm with 18 atoms in the primitive cell, and didn't keep that symmetry.", "The magnetic order is undecided, since the lowest states are too close to rank with confidence. DFT often gives a metal weak moments that the real one lacks, so this one's may not be real."]}, "run_times": {"this_property": ["Our DFT code, r²SCAN single point with density of states (36 atoms, 75 k-points, 405-point k-mesh for the density of states, spin-polarised): 17 min on 16 vCPUs (Intel Xeon)."]}}